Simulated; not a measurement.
{"formula": "Y4GaAsS2", "space_group": "P2/m", "property": "plasma frequency and Fermi velocity", "method": {"name": "r²SCAN", "program": "The DFT code and BoltzTraP2 26.3.1", "known_error": "In our tests on 28 metals, its plasma frequencies missed the measured ones by 13% in the median and were mostly too high, most of all in the magnets Fe and FeSn, at 1.7 and 2.6 times the measured."}, "notes": ["BoltzTraP2 interpolated the bands from 300 irreducible k-points. The sums over the Fermi surface are at 300 K, without spin–orbit coupling. The plasma frequency is Drude's, unscreened. All electrons are taken to have one mean free path λ, which isn't calculated. Correlations that make electrons heavier are left out."], "structure": {"cell": {"a": 7.053, "b": 3.968, "c": 7.042, "beta": 108.93}, "sites": [["Y", "2m", 0.2477, 0, 0.7523], ["Y", "2n", 0.2528, 0.5, 0.2535], ["Ga", "1a", 0, 0, 0], ["As", "1e", 0.5, 0.5, 0], ["S", "1f", 0, 0.5, 0.5], ["S", "1g", 0.5, 0, 0.5]], "relaxed_in": "r²SCAN", "starting_structure": "a calculated one from the Alexandria database"}, "values": {"plasma_frequency_eV": 2.56, "rms_fermi_velocity_1e5_m_per_s": 5.37, "resistivity_times_mean_free_path_1e-16_ohm_m2": 41.4, "lowest_plasma_frequency_eV": 2.47, "highest_plasma_frequency_eV": 2.73, "resistivity_times_mean_free_path_along_best_axis_1e-16_ohm_m2": 38.8, "resistivity_times_mean_free_path_along_worst_axis_1e-16_ohm_m2": 45.0}, "ground_state": {"method": "r²SCAN", "program": "dft", "energy_above_hull_meV_per_atom": 55, "magnetic_order": "none"}, "notes_on_the_results": {"notes": ["The plasma frequency is 2.73 eV at 2° from a, 2.48 at 2° from the normal to the ab plane and 2.47 along b, with a root mean square of 2.56. On their own k-mesh, these sums have 0.20 states per eV and atom at the Fermi level.", "The resistivity times λ is 38.8 × 10⁻¹⁶ Ω m² at 8° from a, 40.9 along b and 45.0 at 8° from the normal to the ab plane, with a harmonic mean of 41.4."]}, "run_times": {"this_property": ["r²SCAN single point with band energies, 3 runs (8 atoms, 240 k-points): from 8 s (bands at 113 k-points) to 11 s (bands at 320 k-points) on 16 vCPUs (AMD EPYC), summing to 29 s.", "BoltzTraP2, band interpolation and Boltzmann transport, 2 runs (8 atoms, 4 bands): 2 s (113 irreducible k-points) and 3 s (300 irreducible k-points) on 4 vCPUs (AMD EPYC).", "Together these used 8.1 vCPU-minutes."]}}